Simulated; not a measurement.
{"formula": "Si", "space_group": "Fd-3m", "property": "point defect", "of": {"defect": "interstitial Cu"}, "method": {"name": "HSE06 supercell at one k-point, with the atoms relaxed from where r²SCAN left them after a search in PBEsol, and corrected for its size, with r²SCAN's changes of energy in a larger supercell of 128 atoms", "program": "VASP 6.6.1, with our DFT code for the band gap and the permittivities, and pydefect 0.10.1 for the correction", "known_error": "This sort of defect wasn't checked systematically, but donors' levels deeper than 0.1 eV were 0.3 eV from measured ones on average, and anion vacancies' 0.5 eV; those tests had no larger supercell and no relaxation in the hybrid."}, "notes": ["Charges from +3 to −1 were calculated, in a supercell of 54 atoms whose images lie 11.5 Å apart. There, at one mean-value k-point, away from Γ, VASP relaxed eight defect structures with PBEsol, and then, with r²SCAN, the best at each charge that the defect held. A relaxation stops, often at its first step in the second functional, once it is predicted to gain under 4 meV more in the first or 8 meV in the second, and that gain is counted. One that runs out of steps may have up to 50 meV left. The size correction (after Kumagai and Oba) uses a static permittivity of 11.7.", "Where Cu has a partly filled d or f shell, its levels are less sure, since its starting structures and spins are r²SCAN's, and a hybrid too can misplace such a shell.", "Only the nearest neighbours are listed, so longer bonds may be left out.", "A shallow level's depth isn't the hybrid's own, since the model takes its mass and permittivity from the study in r²SCAN."], "values": {"host_band_gap_eV": 1.15, "stable_charges": [1, 0], "transition_levels": [{"charges": "+1/0", "above_valence_band_eV": 1.12, "below_conduction_band_eV": 0.03, "kind": "shallow donor"}]}, "measured": ["Measured on Si (Fd-3m): defect level below the conduction band 0.15 eV (for Cu, donor, interstitial Cu)."], "structure": {"origin_choice": 2, "cell": {"a": 5.444}, "sites": [["Si", "8a", 0.125, 0.125, 0.125]], "relaxed_in": "r²SCAN", "starting_structure": "a measured one from the Crystallography Open Database"}, "ground_state": {"method": "r²SCAN", "program": "our DFT code", "energy_above_hull_meV_per_atom": 0, "magnetic_order": "none"}, "notes_on_the_results": {"notes": ["VASP then relaxed the perfect cell and three of the defect's structures in HSE06, on the same lattice. The perfect cell's atoms hardly moved. The valence-band top is the perfect cell's highest level, moved by r²SCAN's step from its k-point to the true top, and the gap of 1.1 eV is HSE06's by our DFT code.", "With r²SCAN, VASP also relaxed the states that are stable or nearly so in a larger supercell, of 128 atoms whose images lie 15.4 Å apart, and corrected them likewise. That changed their energies by −0.01 eV at +1, −0.02 eV at 0 and −0.12 eV at −1. HSE06 wasn't run in that cell, and its energies at those charges are given the same changes.", "As the Fermi level rises through the gap, the defect's charge goes from +1 to 0. (+1/0) is shallow: no deeper state of its electron was found, and a hydrogen-like model with a calculated band mass of 0.28 free-electron masses binds it by roughly 0.028 eV. No negative state was found to be stable in the gap (though the crossing (+1/−1) lies only 0.11 eV inside the conduction band).", "Counting from the valence-band top, the study from r²SCAN's energies, in the same gap, has (+1/0) at 1.05 eV.", "At a charge of +1, it has 10 Si at 2.42 to 2.76 Å.", "The defect's own relaxation in HSE06 gained 0.01 eV at +1, 0.00 eV at 0 and 0.00 eV at −1.", "The remaining notes are on the crystal's structure and ground state.", "At its size, the gap in r²SCAN is typically 20 to 40% too narrow, by our tests, and can be under half the real one."]}, "run_times": {"this_property": ["Our DFT code, r²SCAN single point (2 atoms, 6×6×6 k-mesh): 5 s on 4 vCPUs (Intel Xeon).", "Our DFT code, HSE06 single point with band energies (2 atoms, 7×7×7 k-mesh, bands at 3 k-points): 4 s on 16 vCPUs (Intel Xeon).", "Our DFT code, r²SCAN single point with band energies (2 atoms, 432 k-points, bands at 4 k-points): 5 s on 4 vCPUs (Intel Xeon).", "Our DFT code, r²SCAN DFPT Γ-point phonons, permittivity and Born charges with their ground state (2 atoms, 7×7×7 k-mesh, 12×12×12 k-mesh for the density and further k-points of its own for the field's response): 14 s on 4 vCPUs (Intel Xeon).", "pydefect, finite-size charge corrections, 13 runs: 2 to 3 s each on 4 vCPUs (AMD EPYC), summing to 30 s.", "Its runs, timed or not, include those on the perfect crystal, and the semilocal search for the defect's structures."]}}